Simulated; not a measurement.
{"film": "amorphous In–Zn oxide (In:Zn = 1:5)", "defect": "one H in an oxygen vacancy", "method": "Plane-wave PAW DFT in VASP 6.6.1, with the potentials In_d, Ga_d_GW, Zn, O and H, at 450 eV, in a periodic amorphous cell of about 72 metal atoms, made self-consistent at the one k-point (¼, ¼, ¼). Each run begins with a rough one in PBEsol, which in a charged cell gives a BRMIX warning, as it starts from neutral atoms. Every run is a single point at a structure that r²SCAN relaxed in our DFT code, in a cell that a learned potential had quenched. A defect's structure is a minimum from a search about one site. It needn't be the lowest there, nor its charge the stable one. The cell has one defect for about 100 O, and a uniform background cancels any charge. Its O are matched to the perfect film's by the least movement, which also names any vacant site, and a distance from the defect is from the nearest of that site and its H. r²SCAN and LAK are meta-GGAs, and HSE06 is a screened hybrid. A quadrupole coupling, as NMR sees it, is C_Q = eQV_zz/h, where V_zz is the largest principal value in size of the electric field gradient at the nucleus, with the atoms at rest and no spin. η is that tensor's asymmetry, from 0 to 1, and near 1 the sign of C_Q means little. Q is 2.85783 for ²H, −25.58 for ¹⁷O, 772 for ¹¹⁵In, 107 for ⁷¹Ga and 122 for ⁶⁷Zn, in mb (Pyykkö, Mol. Phys. 116, 1328, 2018), the last good to 8%. The cores are frozen, so their polarisation is left out. The atoms described are any H, any hydroxyl's O, the nearest metal to any H on metal and, where electrons are trapped, the nearby metal or pair of metals whose spheres gain most s electrons in r²SCAN. Beside an H, those must also match the metals that hold the electrons in our DFT code. If that leaves no O or no metal, the most changed one is added, which is that within 4 Å whose 1s level the defect moves most, up or down. In, Ga and Zn count as bonded to O within 2.65, 2.35 and 2.5 Å, and to H within 2.45, 2.2 and 2.25, and H to O within 1.3.", "film's_making": "The film is modelled by 6 cubic, periodic and stoichiometric cells of 150 atoms, with no surface and no hydrogen of their own. A learned potential cooled each from a melt, at 30 K/ps from 1,900 to 700 K, at no pressure. Most compositions were cooled more slowly, but those like this one then tend to crystallise. 2 more of this film's cells were dropped for beginning to crystallise. r²SCAN relaxed the cells to zero pressure, though a cube keeps a shear stress of about 1 GPa, and aged them: it put a vacancy (neutral, and +2) or a proton at each O, or a hydride beside each metal atom, relaxed, undid that and relaxed again, and kept any form that was over 0.04 eV lower with no O–O or metal–metal bond. A wider search can still find lower ones. A sputtered or ALD film isn't made so, and its structure may differ.", "known_errors": "Against PySCF's r²SCAN with all electrons in 11 small molecules, the gradients at In, Ga and Zn were on average 10 to 12% too small with the usual potentials, and 2 to 4% with semicore ones, which free the next s and p shells. With either they were about 4% too small at O, and 3% too large at H. In four cells of amorphous InGaZnO₄, semicore potentials raised In's by 10%, Ga's by 9% and Zn's by 4%. No value here is corrected for that. In five defects' cells with the usual potentials, a cutoff of 600 eV or four k-points moved an element's in r²SCAN by under 1% on average. No larger cell was tried, and no second code has repeated a film.", "lab_check": "Against seven measured couplings of Zn, Ga and O in crystalline oxides and hydroxides, r²SCAN's median miss was 20%, which misses our bar of 15%, LAK's 20% and HSE06's 18%. r²SCAN's were 20 to 26% too small at three Ga, 43% at the one Zn, and up to 17% too large at three O. With semicore potentials, which we tried afterwards, its median miss was 18%. We found none at In or H, or in a film.", "series": "Quadrupole couplings: single H atoms in oxygen vacancies in amorphous In–Zn oxide (In:Zn = 1:5)", "cell": {"name": "cell 4, site 113", "atoms_with_no_defect": "In12 Zn60 O78", "side_Å": 12.29, "film's_density_g/cm³": 5.92}, "charge": "−1", "hydrogen_is": "H on metal", "metals_about_the_vacant_site_in_the_perfect_film": "Zn4", "atoms_within_4_Å_of_the_defect_or_described_below,_by_their_numbers_in_this_cell,_xyz_in_Å": "the vacant site: -0.21 -0.27 0.23; H 149: 0.00 0.00 0.00; Zn 46: -0.04 -0.33 -1.73; Zn 34: 1.38 0.50 1.00; Zn 70: -1.50 1.12 -0.17; O 112: -2.66 -0.46 -0.18; Zn 39: -2.09 -1.46 1.41; O 130: 1.43 2.37 0.33; O 128: -1.27 1.41 -2.05; O 145: 1.54 0.39 -2.42; O 124: 0.89 0.37 2.84; O 108: 2.85 -0.67 0.59; In 2: -0.03 -1.65 2.89; O 137: -0.97 -1.97 -2.15; O 73: -1.81 -0.08 2.85; Zn 31: 2.26 1.74 -1.29; O 102: -1.62 2.47 1.15; In 10: -0.91 1.79 3.15; Zn 69: -2.93 -1.64 -1.77; Zn 63: -0.57 -3.64 -1.21; Zn 20: 0.51 3.71 -0.92; Zn 40: 2.55 -2.80 -0.84", "about_this_form": ["In r²SCAN this form's highest filled level lies over the conduction edge or within 0.3 eV of it, so in a larger cell the band may take its electrons.", "Its H is bonded as at charge +1, and metals nearby trap the two further electrons. Except in Ga-rich films with no In, such forms nearly always lie over their site's form at +1 in HSE06, even with the Fermi level at the conduction edge."], "nuclei": [{"nucleus": "²H of atom 149", "is": "an H on metal", "neighbours_(and_how_many_O_each_metal_has)": "Zn at 1.76 Å (3 O), Zn at 1.78 Å (3 O), Zn at 1.88 Å (3 O); nearest O at 2.70 and 2.79 Å", "C_Q_MHz": {"r²SCAN": 0.038, "LAK": 0.039, "HSE06": 0.04}, "η": {"r²SCAN": 0.8, "LAK": 0.79, "HSE06": 0.82}}, {"nucleus": "¹⁷O of atom 73", "is": "the most changed O within 4 Å", "neighbours_(and_how_many_O_each_metal_has)": "Zn at 1.90 Å (4 O), Zn at 2.02 Å (3 O), In at 2.10 Å (6 O), In at 2.37 Å (4 O)", "from_the_defect_Å": 3.08, "in_the_perfect_film": "Zn at 1.96 Å (4 O), Zn at 2.04 Å (5 O), In at 2.12 Å (5 O), In at 2.20 Å (6 O)", "moved_from_there_Å": 0.28, "in_the_perfect_film_in_r²SCAN": {"C_Q_MHz": -2.67, "η": 0.98}, "C_Q_MHz": {"r²SCAN": 2.91, "LAK": 2.67, "HSE06": 2.96}, "η": {"r²SCAN": 0.67, "LAK": 0.66, "HSE06": 0.75}}, {"nucleus": "⁶⁷Zn of atom 46", "is": "the nearest metal to an H on metal", "neighbours": "O at 1.87, 1.93 and 2.15 Å; H at 1.76 Å; nearest metal Zn at 2.58 Å", "from_the_defect_Å": 1.76, "in_the_perfect_film": "O at 1.89, 1.94, 1.94 and 2.24 Å; nearest metal Zn at 2.64 Å", "moved_from_there_Å": 0.12, "in_the_perfect_film_in_r²SCAN": {"C_Q_MHz": 31.7, "η": 0.51}, "C_Q_MHz": {"r²SCAN": -27.3, "LAK": -27.5, "HSE06": -28.3}, "η": {"r²SCAN": 0.78, "LAK": 0.8, "HSE06": 0.76}}, {"nucleus": "¹¹⁵In of atom 2", "is": "a metal with a share of the trapped electrons", "neighbours": "O at 2.14, 2.17, 2.22 and 2.37 Å; nearest metal Zn at 2.55 Å", "from_the_defect_Å": 3.0, "in_the_perfect_film": "O at 2.07, 2.12, 2.17, 2.18 and 2.32 Å; nearest metal Zn at 2.79 Å", "moved_from_there_Å": 0.15, "s_electrons_gained_in_r²SCAN": 0.15, "in_the_perfect_film_in_r²SCAN": {"C_Q_MHz": -276, "η": 0.34}, "C_Q_MHz": {"r²SCAN": -302, "LAK": -312, "HSE06": -323}, "η": {"r²SCAN": 0.31, "LAK": 0.31, "HSE06": 0.31}}, {"nucleus": "⁶⁷Zn of atom 39", "is": "a metal with a share of the trapped electrons", "neighbours": "O at 1.96, 2.02 and 2.04 Å; nearest metal In at 2.55 Å", "from_the_defect_Å": 2.52, "in_the_perfect_film": "O at 1.94, 2.01, 2.04, 2.14 and 2.21 Å; nearest metal Zn at 2.79 Å", "moved_from_there_Å": 0.5, "s_electrons_gained_in_r²SCAN": 0.08, "in_the_perfect_film_in_r²SCAN": {"C_Q_MHz": -18.4, "η": 0.4}, "C_Q_MHz": {"r²SCAN": -17.9, "LAK": -18.5, "HSE06": -18.7}, "η": {"r²SCAN": 0.56, "LAK": 0.58, "HSE06": 0.57}}], "other_atoms_within_4_Å": {"columns": "the atom (and its neighbours), its distance from the defect in Å, C_Q in MHz in the perfect film in r²SCAN, the same here in r²SCAN, LAK and HSE06, and η here in r²SCAN", "rows": ["Zn 34 (3 O and 1 H, was 4 O) 1.78 5.4 23.0 23.1 23.5 0.24", "Zn 70 (3 O and 1 H, was 4 O) 1.88 -19.0 28.7 29.0 29.1 0.61", "O 112 (Zn4) 2.49 1.19 1.67 1.60 1.65 0.16", "O 130 (Zn4) 2.79 4.31 3.75 3.54 3.87 0.07", "O 128 (Zn4) 2.80 3.76 4.29 4.05 4.50 0.33", "O 145 (InZn3) 2.90 2.24 3.29 3.09 3.46 0.28", "O 124 (In2Zn2) 2.90 1.71 -2.32 2.18 2.34 1.00", "O 108 (Zn3, was Zn4) 2.99 -1.79 1.94 1.77 2.03 0.55", "O 137 (Zn4) 3.02 -1.52 -1.15 -1.09 -1.20 0.84", "Zn 31 (4 O) 3.13 -16.5 17.5 17.7 17.9 0.86", "O 102 (InZn3) 3.17 2.06 2.53 2.37 2.62 0.51", "In 10 (6 O) 3.64 118 -187 -188 -199 1.00", "Zn 69 (4 O) 3.65 -13.0 15.6 15.9 16.0 0.74", "Zn 63 (4 O) 3.68 13.9 -16.1 -16.4 -17.1 0.93", "Zn 20 (4 O) 3.86 32.6 34.4 35.1 35.1 0.55", "Zn 40 (3 O, was 4 O) 3.88 -37.1 -46.1 -46.3 -48.7 0.88"]}, "run_times": ["r²SCAN ground state, with core levels and field gradients, in VASP, 2 runs (150 atoms): 339 to 481 s each on 16 vCPUs (AMD EPYC, Intel Xeon).", "LAK ground state, with core levels and field gradients, in VASP (150 atoms): 756 s on 16 vCPUs (AMD EPYC).", "HSE06 ground state, with core levels and field gradients, in VASP (150 atoms): 2,131 s on 16 vCPUs (AMD EPYC)."]}